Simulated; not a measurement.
{"formula": "SrPd2AsH", "space_group": "Cmcm", "property": "electric field gradients and quadrupole couplings", "method": {"name": "r²SCAN", "program": "dft", "known_error": "In our tests on 74 crystals, 83 quadrupole couplings of various elements lay typically 10% from the measured ones, and within 25% four times in five, though small ones can be far off."}, "notes": ["The gradients are for atoms at rest. Vzz is the tensor's principal value of largest size. A coupling is the size of eQVzz/h, for the isotope's tabulated quadrupole moment Q (Stone, IAEA, INDC(NDS)-0833, 2021).", "Our tests had no ²H."], "caution": "Some of these results are doubtful; see the notes after them.", "structure": {"cell": {"a": 4.108, "b": 11.109, "c": 7.303}, "sites": [["Sr", "4c", 0, 0.4488, 0.25], ["Pd", "8f", 0, 0.1631, 0.0538], ["As", "4c", 0, 0.7287, 0.25], ["H", "4a", 0, 0, 0]], "relaxed_in": "r²SCAN", "starting_structure": "a calculated one from the Alexandria database"}, "values": {"sites": {"Sr": {"Vzz_1e21_V_per_m2": 3.09, "asymmetry": 0.22, "isotope": "87Sr", "quadrupole_coupling_size_MHz": 22.8, "highest_NQR_line_MHz": 3.78}, "Pd": {"Vzz_1e21_V_per_m2": null}, "As": {"Vzz_1e21_V_per_m2": -3.24, "asymmetry": 0.18, "Vzz_axis": "along b", "isotope": "75As", "quadrupole_coupling_size_MHz": 24.3, "highest_NQR_line_MHz": 12.2}, "H": {"Vzz_1e21_V_per_m2": 0.55, "asymmetry": 0.0, "isotope": "2H", "quadrupole_coupling_size_MHz": 0.038, "highest_NQR_line_MHz": 0.028}}}, "ground_state": {"method": "r²SCAN", "program": "dft", "energy_above_hull_meV_per_atom": 0, "magnetic_order": "none"}, "notes_on_the_results": {"notes": ["In 10²¹ V/m², Vzz comes out as −4.84 (asymmetry 0.22) at Pd. That isn't given as a value, since it's what is left of large parts that cancel, on which our codes have disagreed.", "At As, a coarser mesh of k-points changes the gradient by 7%.", "By Löwdin's projections, As's p orbital along the axis of Vzz holds 1.24 electrons, and the two across it 1.22 each on average. These counts move charge from anions to cations, so they compare only between sites with like neighbours, and to about 0.03 electron. In our tests an imbalance of under 0.2 electron followed the gradient poorly.", "At Sr and H, a coarser mesh of k-points may change the gradient by up to a quarter, or by 0.04 × 10²¹ V/m² where it is small."]}, "run_times": {"this_property": ["r²SCAN single point with electric field gradients, 2 runs (10 atoms): 22 s (1,152 k-points) and 37 s (2,400 k-points) on 16 vCPUs (Intel Xeon).", "r²SCAN single point (10 atoms, 540 k-points): 43 s on 4 vCPUs (Intel Xeon).", "Together these used 19 vCPU-minutes."]}}